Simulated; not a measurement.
{"formula": "BiCu3S3", "space_group": "P2_12_12_1", "property": "the gap and the moments in a hybrid functional", "method": {"name": "a hybrid functional, starting from the crystal as relaxed in r²SCAN", "program": "dft", "settings": {"hybrid": "PBE0"}, "run_in": "PBE0", "as_run": ["The DFT code calculated the crystal as relaxed in r²SCAN, with no atom moved, in PBE0, which has 25% exact exchange at every range, with the rest of exchange and correlation from PBE."], "in_general": "Bands and any moments are made self-consistent in the hybrid from the ground state's magnetic order, with atoms held and without spin–orbit coupling. The less a crystal screens, the more exact exchange it needs. In our tests against 125 nonmagnetic solids' measured gaps, HSE06 was mostly nearer where PBE0 gave under 5 eV, which averaged 0.5 too wide. PBE0 was nearer above. Beyond 6.5 eV both fell short. The DFT code gives the levels and the moments, and our own scripts find the band edges among them.", "caveats": ["Spin–orbit coupling, which is left out, may narrow this gap. In our tests on 266 insulators with bismuth, pooled over methods from PBE and r²SCAN to hybrids and G₀W₀, it took 0.45 eV off the gap in the median, and up to 1.7."]}, "notes": ["The DFT code calculated the crystal as relaxed in r²SCAN, with no atom moved, in PBE0, which has 25% exact exchange at every range, with the rest of exchange and correlation from PBE."], "values": {"band_gap_by_PBE0_in_eV": 2.39}, "structure": {"cell": {"a": 6.659, "b": 7.73, "c": 10.46}, "sites": [["Bi", "4a", 0.1232, 0.1961, 0.263], ["Cu", "4a", 0.0256, 0.5599, 0.5417], ["Cu", "4a", 0.0645, 0.1734, 0.5962], ["Cu", "4a", 0.1282, 0.3637, 0.9145], ["S", "4a", 0.0932, 0.8088, 0.4271], ["S", "4a", 0.1019, 0.8271, 0.0585], ["S", "4a", 0.118, 0.5514, 0.7491]], "relaxed_in": "r²SCAN", "starting_structure": "a measured one from the Crystallography Open Database"}, "notes_on_the_results": {"notes": ["Band gap (PBE0): 2.39 eV, indirect, from Γ to a point near k = (0.5, 0.12, 0.5). The least direct gap is 2.54 eV, at a point near k = (0, 0.17, 0). Spin–orbit coupling, which is left out, may narrow this gap. In our tests on 266 insulators with bismuth, pooled over methods from PBE and r²SCAN to hybrids and G₀W₀, it took 0.45 eV off the gap in the median, and up to 1.7. r²SCAN's own gap is 1.00 eV, and its least direct gap is 1.14 eV. Here k is in the reciprocal axes of the conventional cell."]}, "run_times": {"this_calculation": ["PBE0 single point (28 atoms, 36 k-points): 53 s on 32 vCPUs (AMD EPYC).", "PBE0 single point with band energies (28 atoms, 36 k-points, bands at 9 k-points): 95 s on 32 vCPUs (AMD EPYC).", "Together these used 79 vCPU-minutes."]}}